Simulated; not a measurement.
{"formula": "Ba6Ag2Al", "space_group": "Immm", "property": "magnetic ground state among collinear orders", "method": {"name": "r²SCAN", "program": "dft", "known_error": "On metals with no moment on V to Ni or in an f shell in our tests, it told rightly whether a magnet has a net moment or is an antiferromagnet in 4 of 7, gave moments to 7 of 18 that have no magnetic order, and made weak magnets' moments several times too large. Its competing phases and elements may have used any of our builds. Put on one zero, their energies agreed within 0.13 meV per atom in nine of ten, but about one magnetic run in fifty ended in another state."}, "notes": ["The moments are spins alone, and a site's is that within a sphere whose radius is about 0.4 of its atom's shortest bond.", "A label such as Ba2 counts that element's sites, in the structure's order.", "r²SCAN can give a metal moments that are too large, or that the real one lacks, and can choose the wrong order."], "caution": "Some of these results are doubtful; see the notes after them.", "values": {"magnetic_order": "ferromagnetic", "kind_of_order_is_decided_in_this_method": true, "net_moment_μB_per_formula_unit": 0.05, "magnetisation_T": 0.001, "site_moments_μB": {"Ba2": -0.03, "Ag1": -0.06, "Al1": 0.1, "Al2": 0.2}, "spin_polarisation_at_fermi_level_percent": -18, "list_of_orders": [{"order": "parallel spins on Al2", "energy_meV_per_magnetic_atom": 0}, {"order": "spins opposed in 1/4 of the Al2–Al2 pairs at 10.09 Å", "energy_meV_per_magnetic_atom": 16.3}, {"order": "spins opposed in half of the Al2–Al2 pairs at 10.09 Å", "energy_meV_per_magnetic_atom": 30}, {"order": "no moments", "energy_meV_per_magnetic_atom": 44}]}, "structure": {"cell": {"a": 11.037, "b": 11.853, "c": 12.053}, "sites": [["Ba", "8l", 0, 0.323, 0.2466], ["Ba", "8m", 0.1899, 0, 0.1598], ["Ba", "8n", 0.2745, 0.3305, 0], ["Ag", "4g", 0, 0.1807, 0], ["Ag", "4i", 0, 0, 0.3823], ["Al", "2b", 0, 0.5, 0.5], ["Al", "2d", 0.5, 0, 0.5]], "relaxed_in": "r²SCAN", "starting_structure": "a guess, made by putting other elements into a known structure and scaling its cell"}, "ground_state": {"method": "r²SCAN", "program": "dft", "energy_above_hull_meV_per_atom": 23}, "notes_on_the_results": {"notes": ["By their coarse meshes of k-points, the list's energies can be several meV off.", "The polarisation is averaged over about 0.1 eV, and is negative since it favours the minority spin.", "Another structure of this formula, one from Alexandria in space group Fmmm, lies 8 meV per atom below the crystal.", "This is the lowest state found from five collinear starts. The list's distances and energies, per Al, are from rougher runs with fewer k-points, on the structure relaxed from parallel spins. An order that turns over less often, as with two layers up and two down, or unevenly, as with one spin in four, lies closer to parallel spins, at +16.3 meV per Al in the rougher runs, but isn't counted as the best other state."]}}